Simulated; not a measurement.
{"formula": "Sr2TaMoO6", "space_group": "I4/m", "property": "surface energy and band edges", "of": {"face": "(1 0 1)", "termination": "half a plane of Mo, with O at 0.98 Å beneath it as cut"}, "method": {"name": "r²SCAN+U (U = 2.7 eV on Mo) on a slab, with HSE06 for the band edges that are marked so", "program": "dft"}, "notes": ["The cut leaves half of one plane on each side, and a face that ends in a whole plane can have very different values.", "The cut breaks 21.3 Sr–O (2.61 to 3.14 Å) and 10.6 Mo–O (2.10 to 2.11 Å) bonds per nm², for the two new faces together.", "With a U, the d or f electrons at a face may have several states, and no other was sought.", "The slab is bare and stoichiometric. A learned potential (PET-OMat) chose its cut and starting positions, from which r²SCAN+U relaxed it, with its middle held.", "The values leave out spin–orbit coupling.", "The remaining notes are on the crystal's structure and ground state.", "The gap in r²SCAN+U may be too narrow, but a U on Mo or W can also open a gap in a crystal that is really a metal.", "r²SCAN+U can choose the wrong magnetic order, or give one to a crystal that really has none."], "caution": "Some of these results are doubtful; see the notes after them.", "values": {"surface_energy_J_per_m2": null, "ionisation_energy_eV": null, "electron_affinity_eV": null}, "structure": {"cell": {"a": 5.674, "c": 8.161}, "sites": [["Sr", "4d", 0, 0.5, 0.25], ["Ta", "2a", 0, 0, 0], ["Mo", "2b", 0, 0, 0.5], ["O", "4e", 0, 0, 0.2428], ["O", "8h", 0.194, 0.2902, 0]], "relaxed_in": "r²SCAN+U (U = 2.7 eV on Mo)", "starting_structure": "a calculated one, made by putting other elements into a structure from the Materials Project or the Crystallography Open Database and relaxing it with the learned potential PET-OMat", "slab": {"atoms": 100, "thickness_A": 23.3, "surface_cell": {"a": 5.67, "b": 9.94, "gamma": 90.0}}}, "ground_state": {"method": "r²SCAN+U", "program": "dft", "energy_above_hull_meV_per_atom": 0, "magnetic_order": "antiferromagnetic"}, "notes_on_the_results": {"notes": ["The slab, or the cell that it's set against, may not have kept the crystal's state of spins and orbitals. So its figures are unreliable, and none is given as a value.", "The remaining notes are on the crystal's structure and ground state.", "The lowest calculated mixture of competing phases rests on the fitted energy of Mo, with which that metal's compounds are usually off by 0.1 eV for each of its atoms, and seldom by over 0.3. Alloys and other metal-rich compounds of Mo are left out in r²SCAN+U, and one of them might lower the mixture."], "on_the_method": {"known_error": "None applies, since it gives no value."}}, "run_times": {"this_property": ["The learned potential PET-OMat, first guess at the structure, which DFT may not use (20 atoms): 16 s on 4 vCPUs (AMD EPYC).", "The learned potential PET-OMat, screening and relaxations of candidate slabs, 4 runs: from 1.7 min (at most 96 atoms, 1 face) to 10 min (at most 200 atoms, 7 faces) on 16 vCPUs (AMD EPYC), summing to 20 min.", "r²SCAN+U single point, 16 runs (spin-polarised): from 40 s (40 atoms, 9 k-points, cell with vacuum) to 33 min (100 atoms, 60 k-points, cell with vacuum) on 16 vCPUs (Intel Xeon), summing to 97 min.", "r²SCAN+U single point, 3 runs (20 atoms, spin-polarised): from 17 s (48 k-points) to 31 s (72 k-points) on 4 vCPUs (Intel Xeon), summing to 69 s.", "r²SCAN+U relaxation in a fixed cell, 6 runs (spin-polarised, cell with vacuum): from 49 s (40 atoms, 9 k-points, 6 steps) to 4.8 min (100 atoms, 6 k-points, 10 steps) on 16 vCPUs (Intel Xeon), summing to 13 min.", "r²SCAN+U single point with band energies, 3 runs (spin-polarised, cell with vacuum): from 2.5 min (60 atoms, 16 k-points, bands at 20 k-points) to 11 min (100 atoms, 12 k-points, bands at 22 k-points) on 16 vCPUs (Intel Xeon), summing to 20 min.", "r²SCAN+U single point with band energies (20 atoms, 32 k-points, bands at 1 k-point, spin-polarised): 20 s on 4 vCPUs (Intel Xeon).", "HSE06 single point with band energies (20 atoms, 32 k-points, bands at 1 k-point, spin-polarised): 37 s on 16 vCPUs (AMD EPYC).", "PBEsol+U single point (20 atoms, 18 k-points, spin-polarised): 8 s on 4 vCPUs (AMD EPYC).", "HSE06 single point (20 atoms, 32 k-points, spin-polarised): 1.8 min on 16 vCPUs (AMD EPYC).", "HSE06 single point, 3 runs (spin-polarised, cell with vacuum): from 3.0 min (40 atoms, 9 k-points) to 11 min (60 atoms, 6 k-points) on 16 vCPUs (Intel Xeon), summing to 17 min.", "Together these used 45 vCPU-hours.", "These runs were for 5 cuts of its faces together."]}}